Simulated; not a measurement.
{"formula": "ZnFe2O4", "space_group": "Fd-3m", "property": "a U for most anions' p and metals' d shells, and the gap", "method": {"name": "ACBN0, starting from the crystal as relaxed in r²SCAN+U (U = 2.5 eV on Fe)", "program": "Octopus 16.4; Quantum ESPRESSO 7.5", "run_in": "PBEsol+U by ACBN0", "as_run": ["Octopus calculated a U, less its J, for each shell below, from its own orbitals and occupations by ACBN0, self-consistently in PBEsol, starting from the ground state's magnetic order, without spin–orbit coupling and with no atom moved."], "by_quantity": ["band gap: PBEsol with ACBN0's U's"], "in_general": "ACBN0 gives most anions' p shells and most metals' filled or filling d shells a U, from their Hartree–Fock energy, self-consistently in PBEsol without spin–orbit coupling. Its orbitals aren't orthogonalised, which can change gaps by 1 eV. A magnet starts from its ground state's order, and its orbitals' states aren't searched. On 67 crystals, four magnetic, our tests missed measured gaps by 0.5 eV on average, and by up to 2.4. Octopus calculates the U's and the bands, and Quantum ESPRESSO checks the gap with the same U's. Our own scripts read the gaps from them."}, "notes": ["Octopus calculated a U, less its J, for each shell below, from its own orbitals and occupations by ACBN0, self-consistently in PBEsol, starting from the ground state's magnetic order, without spin–orbit coupling and with no atom moved.", "The band edges were sought on the k-mesh, and at the ground state's own edges and nearest valleys."], "structure": {"origin_choice": 2, "cell": {"a": 8.449}, "sites": [["Zn", "8a", 0.125, 0.125, 0.125], ["Fe", "16d", 0.5, 0.5, 0.5], ["O", "32e", 0.26, 0.26, 0.26]], "relaxed_in": "r²SCAN+U (U = 2.5 eV on Fe)", "starting_structure": "a measured one from the Crystallography Open Database"}, "values": {"band_gap_by_ACBN0_in_eV": 1.03, "mean_U_of_the_most_electronegative_anion's_p_shell_by_ACBN0_in_eV": 3.6}, "notes_on_the_results": {"notes": ["Hubbard U: Fe 3d 1.78, Zn 3d 2.98 and O 2p 3.48 to 3.67 eV. No other shell gets one. A state counts towards a U by its share on that shell, so the U is smaller, often by half, where the shell's band mixes with another.", "Band gap: those U's give 1.03 eV (Quantum ESPRESSO, which checks it, gives 1.03 eV). In plain PBEsol, on the same structure, there is no gap.", "Moments in those shells, with the ground state's in atomic spheres after them: Fe 3d 3.84 (4.01) μB."]}, "run_times": {"this_calculation": ["Octopus, PBEsol ACBN0 self-consistent DFT+U ground state with a second run without U (28 atoms, 32 k-points, 36×36×50 real-space grid, spin-polarised): 6.3 h on 60 vCPUs (Intel Xeon)."]}}